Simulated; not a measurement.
{"formula": "Ag2CdSnS4", "space_group": "Pm", "property": "Seebeck coefficient against doping and temperature", "of": {"carriers": "holes"}, "method": {"name": "Boltzmann equation at a constant relaxation time, on r²SCAN's bands with spin–orbit coupling and without rVV10", "program": "The DFT code and BoltzTraP2 26.3.1", "known_error": "In our tests on six undoped semimetals at 300 K, it had the wrong sign in four, and missed the measured coefficients by 9 to 177 μV/K. In later tests with the DFT code on ScAs and WSi₂, whose bands overlap by over 1 eV, it had the right signs, and missed their small coefficients by up to 7 μV/K. In our tests on 18 doped crystals with gaps under 1 eV in r²SCAN, it missed 76 measured coefficients by 24 μV/K in the median, and nine in ten by under 100."}, "notes": ["BoltzTraP2 interpolated the bands from 290 k-points that symmetry leaves distinct, and misses further points near the edges by about 2 meV.", "The undoped values hang on the gap, and the coefficient above all on the assumption that electrons and holes have the same relaxation time.", "Each mass is that of one parabolic band with as many holes and the same conductivity or Seebeck coefficient. Those are of the holes alone, and count the undoped crystal's own among them.", "The values without an axis are for grains of all orientations side by side. In so low a symmetry the axes are the conductivity's principal ones, which are found anew at each doping and temperature.", "While one sign of carrier conducts, the coefficient depends on how the relaxation time changes with energy, and not on its length. The second set of values has scattering in proportion to the density of states, which in doped crystals missed measurements by more, nearly always falling short, and sometimes had the wrong sign.", "Doping only moves the Fermi level in the static crystal's bands, which is crude at 10²¹ per cm³. Phonon drag and polarons are left out, and whether the crystal can be so doped or so heated isn't calculated.", "The remaining notes are on the crystal's structure and ground state.", "r²SCAN+rVV10 puts Cu's and Ag's filled d levels too high, so such a compound's gap is typically 0.6 to 1.1 eV too narrow, and can close."], "caution": "Some of these results are doubtful; see the notes after them.", "values": {"net_doping_per_cm3": [1e+18, 1e+19, 1e+20, 1e+21], "seebeck_coefficient_microvolt_per_K": {"300 K": [-17, 48, 122, 48], "600 K": [-36, -15, 126, 95], "900 K": [-49, -40, 58, 131]}, "seebeck_coefficient_with_scattering_by_density_of_states_microvolt_per_K": {"300 K": [-80, -102, -53, 9], "600 K": [-60, -68, -104, -6], "900 K": [-52, -55, -81, -59]}, "seebeck_coefficient_by_axis_microvolt_per_K": {"best conducting": {"300 K": [13, 76, 117, 38], "600 K": [-17, 7, 131, 80], "900 K": [-55, -44, 58, 116]}, "second": {"300 K": [-56, 5, 135, 56], "600 K": [-49, -32, 125, 109], "900 K": [-33, -24, 73, 147]}, "third": {"300 K": [-62, -3, 125, 70], "600 K": [-68, -53, 105, 122], "900 K": [-54, -48, 35, 151]}}, "conductivity_over_relaxation_time_1e18_per_ohm_m_s": {"300 K": [1.2, 1.2, 3.3, 18], "600 K": [2.7, 2.6, 3.3, 17], "900 K": [4.8, 4.7, 4.5, 15]}, "conductivity_over_relaxation_time_by_axis_1e18_per_ohm_m_s": {"best conducting": {"300 K": [2.1, 2.2, 6.7, 31], "600 K": [4.4, 4.3, 6.2, 28], "900 K": [7.9, 7.7, 7.7, 25]}, "second": {"300 K": [0.88, 0.78, 2.0, 15], "600 K": [2.2, 2.1, 2.3, 14], "900 K": [3.6, 3.5, 3.4, 13]}, "third": {"300 K": [0.62, 0.54, 1.3, 8.7], "600 K": [1.6, 1.5, 1.6, 8.6], "900 K": [2.9, 2.8, 2.5, 8.3]}}, "undoped_seebeck_coefficient_microvolt_per_K": {"300 K": -25, "600 K": -38, "900 K": -50}, "undoped_seebeck_coefficient_with_scattering_by_density_of_states_microvolt_per_K": {"300 K": -76, "600 K": -60, "900 K": -52}, "undoped_seebeck_coefficient_by_axis_microvolt_per_K": {"best conducting": {"300 K": 5, "600 K": -19, "900 K": -57}, "second": {"300 K": -62, "600 K": -51, "900 K": -34}, "third": {"300 K": -68, "600 K": -70, "900 K": -55}}, "undoped_conductivity_over_relaxation_time_1e18_per_ohm_m_s": {"300 K": 1.2, "600 K": 2.8, "900 K": 4.8}, "undoped_conductivity_over_relaxation_time_by_axis_1e18_per_ohm_m_s": {"best conducting": {"300 K": 2.1, "600 K": 4.4, "900 K": 7.9}, "second": {"300 K": 0.91, "600 K": 2.2, "900 K": 3.6}, "third": {"300 K": 0.64, "600 K": 1.6, "900 K": 2.9}}, "undoped_carriers_of_each_sign_per_cm3": {"300 K": 6.5e+18, "600 K": 2.2e+19, "900 K": 5e+19}, "fermi_level_below_the_valence_band_top_eV": {"300 K": [-0.04, -0.02, 0.05, 0.21], "600 K": [-0.08, -0.07, 0.01, 0.19], "900 K": [-0.13, -0.12, -0.05, 0.16]}, "conductivity_mass_in_electron_masses": {"300 K": [0.69, 0.71, 0.87, 1.6], "600 K": [1.1, 1.1, 1.1, 1.7], "900 K": [1.4, 1.4, 1.4, 1.9]}, "seebeck_mass_in_electron_masses": {"300 K": [1.1, 1.1, 1.1, 1.6], "600 K": [1.3, 1.3, 1.3, 1.7], "900 K": [1.5, 1.5, 1.5, 1.8]}, "highest_power_factor_over_relaxation_time_1e10_W_per_m_K2_s": {"300 K": 5.0, "600 K": 15, "900 K": 26}, "doping_at_that_power_factor_per_cm3": {"300 K": 1e+20, "600 K": 8e+20, "900 K": 1e+21}, "seebeck_coefficient_at_that_power_factor_microvolt_per_K": {"300 K": 107, "600 K": 104, "900 K": 131}, "gap_of_these_bands_eV": 0.0}, "structure": {"cell": {"a": 6.756, "b": 3.995, "c": 7.219, "beta": 90.7}, "sites": [["Ag", "1a", 0, 0, 0], ["Ag", "1a", 0.491, 0, 0.6425], ["Cd", "1b", 0.031, 0.5, 0.5037], ["Sn", "1b", 0.5033, 0.5, 0.1746], ["S", "1a", 0.1285, 0, 0.6801], ["S", "1a", 0.626, 0, -0.0035], ["S", "1b", 0.1512, 0.5, 0.17], ["S", "1b", 0.6471, 0.5, 0.4773]], "relaxed_in": "r²SCAN+rVV10", "starting_structure": "a calculated one from the Materials Project"}, "ground_state": {"method": "r²SCAN+rVV10", "program": "dft", "energy_above_hull_meV_per_atom": 74, "magnetic_order": "none"}, "notes_on_the_results": {"notes": ["The undoped crystal's own electrons and holes change the coefficient by 10 μV/K or more up to 10²⁰ per cm³ at 300 K, up to 10²⁰ at 600 K and up to 10²⁰ at 900 K, and the second set's often at heavier doping and lower temperature too. Those values, of which some even have their sign reversed, hang on the gap, and on giving electrons and holes the same relaxation time. r²SCAN can close a real gap. HSE06 gives these bands a gap of 0.41 eV.", "The bands have next to no gap or overlap, against a gap or overlap of under 0.05 eV without spin–orbit coupling. A narrow gap or an overlap can change much with the method, and these results with it.", "Within 0.3 eV of their top, the valence bands have maxima at a point near k = (0.03, 0, 0.08) (one valley, in one spin–orbit branch), at a point near k = (0.07, 0, −0.03) (one valley, in one spin–orbit branch, 0.01 eV lower) and at Γ (one valley, 0.14 eV lower). Here k is in the reciprocal axes of the conventional cell. Valleys with a barrier of under 15 meV between them count as one. Where the coupling parts the spins, a valley that is named for a point may lie beside it.", "If the real crystal has a gap, even HSE06 may leave it too narrow or closed, since the structure was relaxed without one, which can move the bonds that set it.", "The highest power factor is sought among the dopings of 10¹⁷ to 10²¹ per cm³ that give the coefficient the carriers' own sign, and leave the Fermi level within 0.5 eV of the gap. At 900 K it is still rising at one of those limits.", "The remaining notes are on the crystal's structure and ground state.", "Another structure of this formula, one from OQMD in space group Pc, lies 68 meV per atom below the crystal."]}, "run_times": {"this_property": ["r²SCAN single point, 2 runs (8 atoms): 8 s (48 k-points) and 40 s (450 k-points) on 4 vCPUs (Intel Xeon).", "r²SCAN single point with band energies, 3 runs (8 atoms, 224 k-points): from 33 s (bands at 337 k-points) to 1.7 min (bands at 1,045 k-points) on 4 vCPUs (Intel Xeon), summing to 3.0 min.", "r²SCAN+SOC single point with band energies, 4 runs (8 atoms, 252 k-points): from 21 s (bands at 64 k-points) to 36 s (bands at 119 k-points) on 16 vCPUs (AMD EPYC), summing to 1.9 min.", "BoltzTraP2, band interpolation and Boltzmann transport (8 atoms, 12 bands, 290 irreducible k-points): 20 s on 4 vCPUs (AMD EPYC).", "BoltzTraP2, band interpolation and search for valleys (8 atoms, 12 bands, 290 irreducible k-points): 16 s on 4 vCPUs (AMD EPYC).", "Together these used 48 vCPU-minutes."]}}